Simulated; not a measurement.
{"formula": "NaNd(SO4)2", "space_group": "P-1", "property": "dielectric response", "method": {"name": "r²SCAN perturbation theory, at 0 K", "program": "our DFT code", "known_error": "In our tests against measurements, in r²SCAN, electronic permittivities of main-group and closed-shell compounds were typically 4% too high (65 crystals), and static ones under 20 were 4% off (85, mostly measured at room temperature); in oxides with 4f in the core, three electronic ones were within 7% and four static ones under 30 were 1 to 22% off."}, "notes": ["The indices and the reflectance, at normal incidence, hold well below the gap and above the vibrations, and the polarisability is by Clausius and Mossotti's relation. A single permittivity is a mean over directions, and the single index and the reflectance follow from the mean electronic permittivity. The principal indices are listed lowest first, and the birefringence is their spread.", "Tensors have x along a and y in the plane of a and b, and a Born tensor is that of the atom at its site's listed position, with a row for each direction of the field. An element's sites are numbered in the structure's order.", "The listed frequencies are harmonic, at Γ and transverse, with each degenerate set given once. Stability away from Γ wasn't calculated.", "The remaining notes are on the crystal's structure and ground state.", "Nd is calculated as trivalent, with its 4f electrons held in the core, so their moment and levels are left out. Its PAW file is pslibrary's, regenerated with an added f projector that was set by agreement with VASP.", "The gap in r²SCAN is usually too narrow, but the 4f levels that are left out, above all Pr's and Tb's, can really lie inside a wide gap, and make the real one narrower still."], "values": {"static_permittivity": 7.68, "electronic_permittivity": 2.7, "ionic_permittivity": 4.99, "refractive_index": 1.64, "principal_refractive_indices": [1.621, 1.629, 1.676], "birefringence": 0.054, "reflectance_below_the_gap": 0.059, "electronic_polarisability_Å3_per_formula_unit": 13.2, "static_permittivity_tensor": [[8.06, 0.58, 0.02], [0.58, 6.77, 0.01], [0.02, 0.01, 8.22]], "electronic_permittivity_tensor": [[2.81, 0.02, -0.01], [0.02, 2.65, 0.01], [-0.01, 0.01, 2.64]], "born_charges_e": [{"site": "Na", "mean": 1.19, "tensor": [[1.27, -0.03, 0.01], [0, 1.18, 0], [0.04, -0.04, 1.1]]}, {"site": "Nd", "mean": 4.08, "tensor": [[4.24, 0.14, 0.02], [-0.07, 4.08, -0.05], [-0.19, 0.14, 3.92]]}, {"site": "S1", "mean": 3.43, "tensor": [[4.54, 0.15, 0.05], [0.21, 2.82, 0.24], [0.19, 0.12, 2.94]]}, {"site": "S2", "mean": 3.85, "tensor": [[3.27, -0.09, -0.14], [0.29, 4.24, 0.04], [0.16, -0.22, 4.04]]}, {"site": "O1", "mean": -1.48, "tensor": [[-2.09, -0.46, 0.16], [-0.38, -1.48, 0.15], [0.08, 0.11, -0.87]]}, {"site": "O2", "mean": -1.46, "tensor": [[-2.11, 0.37, -0.09], [0.31, -1.42, 0.09], [-0.12, 0.12, -0.86]]}, {"site": "O3", "mean": -1.41, "tensor": [[-1.88, 0.12, 0.41], [0.09, -0.83, -0.23], [0.33, -0.19, -1.5]]}, {"site": "O4", "mean": -1.62, "tensor": [[-1.21, 0.09, -0.36], [0.07, -1.0, 0.13], [-0.47, 0.11, -2.65]]}, {"site": "O5", "mean": -1.64, "tensor": [[-2.13, -0.24, -0.6], [-0.19, -1.07, -0.48], [-0.5, -0.46, -1.74]]}, {"site": "O6", "mean": -1.59, "tensor": [[-1.31, -0.11, 0.6], [-0.2, -1.14, 0.37], [0.62, 0.38, -2.32]]}, {"site": "O7", "mean": -1.7, "tensor": [[-1.32, -0.59, -0.1], [-0.89, -2.75, -0.3], [-0.12, -0.26, -1.02]]}, {"site": "O8", "mean": -1.65, "tensor": [[-1.27, 0.64, 0.03], [0.77, -2.63, 0.05], [-0.02, 0.18, -1.06]]}], "infrared_active_frequencies_cm-1": [98, 105, 119, 128, 145, 156, 163, 171, 185, 188, 199, 206, 215, 239, 247, 402, 435, 467, 534, 580, 591, 596, 609, 653, 665, 985, 1016, 1070, 1095, 1106, 1128, 1162, 1184], "permittivity_that_each_adds": [0.31, 0.05, 0.05, 0.42, 0.37, 0.26, 0.45, 0.66, 0.18, 0.25, 0.09, 0.61, 0.17, 0.17, 0.24, 0.0, 0.01, 0.0, 0.0, 0.04, 0.01, 0.04, 0.0, 0.08, 0.01, 0.01, 0.0, 0.12, 0.17, 0.08, 0.01, 0.1, 0.01], "other_optical_frequencies_cm-1": [68, 82, 92, 99, 108, 111, 119, 131, 140, 160, 169, 181, 192, 207, 209, 230, 236, 248, 402, 452, 471, 531, 584, 595, 606, 616, 655, 661, 988, 1021, 1077, 1091, 1115, 1127, 1156, 1183], "highest_polar_longitudinal_frequency_cm-1": 1248}, "structure": {"cell": {"a": 6.313, "b": 6.952, "c": 7.123, "alpha": 99.05, "beta": 96.35, "gamma": 90.7}, "sites": [["Na", "2i", 0.0595, 0.193, 0.2876], ["Nd", "2i", 0.3618, 0.6947, 0.2048], ["S", "2i", 0.1323, 0.3177, 0.7856], ["S", "2i", 0.4361, 0.7873, 0.7144], ["O", "2i", 0.0023, 0.1608, 0.8406], ["O", "2i", 0.0175, 0.5268, 0.2494], ["O", "2i", 0.247, 0.2458, 0.621], ["O", "2i", 0.2856, 0.7927, 0.5404], ["O", "2i", 0.3026, 0.393, 0.9445], ["O", "2i", 0.3115, 0.794, 0.879], ["O", "2i", 0.4108, 0.0446, 0.2535], ["O", "2i", 0.4399, 0.391, 0.3126]], "relaxed_in": "r²SCAN", "starting_structure": "a measured one from the Crystallography Open Database"}, "ground_state": {"method": "r²SCAN", "program": "our DFT code", "energy_above_hull_meV_per_atom": 0, "magnetic_order_without_4f_moments": "none"}, "notes_on_the_results": {"notes": ["Of the 4.99 that the ions add to the mean permittivity, 0.66 comes from the vibration at 171 cm⁻¹ (kinetic energy 59% O, 17% Nd and 14% S), 0.61 from that at 206 cm⁻¹ (67% O, 16% Nd and 13% S) and 0.45 from that at 163 cm⁻¹ (55% O, 19% Na and 16% S). The lowest vibration that adds 0.1 or more is at 98 cm⁻¹ (85% Na), and adds 0.31. The polar vibrations' mean frequency, weighted by what each adds and taken over inverse squares, is 169 cm⁻¹.", "The lowest optical vibration's kinetic energy is 43% Nd, 37% O and 14% S, and the highest one's 56% O and 44% S.", "The structure's symmetry forbids piezoelectricity."]}, "run_times": {"this_property": ["Our DFT code, r²SCAN DFPT Γ-point phonons, permittivity and Born charges with their ground state (24 atoms, 36 k-points): 24 min on 16 vCPUs (Intel Xeon)."]}}